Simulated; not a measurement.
{"formula": "MnGe2", "space_group": "I4/mcm", "property": "relaxed structure and formation energy", "method": {"name": "r²SCAN", "program": "dft", "known_error": "On magnetic metals in our tests, it missed measured formation enthalpies by 0.08 eV per atom and volumes by 2% on average."}, "notes": ["A learned potential took the relaxation's first steps, and DFT finished it. No distortion of lower symmetry was looked for, except any that an order of spins or orbitals brings, so the crystal may be unstable against one.", "The hull is built from a list of measured and predicted phases of these elements, in the same method. Most of those were relaxed by a learned potential and then loosely by DFT, which in a few left the potential's cell as it was.", "In our tests the cohesive energies of 22 transition metals missed by 0.4 eV per atom on average, and a compound carries its elements' errors in proportion.", "The states at the Fermi level are averaged over about 0.1 eV.", "The formation energy is relative to antiferromagnetic δ-Mn (lower in r²SCAN than its usual form) and diamond Ge.", "The relaxed crystal is itself among the listed phases, one from the Materials Project.", "r²SCAN can give a metal moments that are too large, or that the real one lacks, and can choose the wrong order."], "caution": "Some of these results are doubtful; see the notes after them.", "values": {"formation_energy_eV_per_atom": 0.069, "energy_above_hull_meV_per_atom": 172, "cohesive_energy_eV_per_atom": 3.59, "band_gap_eV": 0.0, "states_at_fermi_level_per_eV_per_atom": 0.46, "unenhanced_sommerfeld_coefficient_mJ_per_K2_per_mol_of_atoms": 1.07, "density_g_per_cm3": 7.29, "volume_Å3_per_atom": 15.2, "magnetic_order": "antiferromagnetic", "kind_of_order_is_decided_in_this_method": true, "net_moment_μB_per_formula_unit": 0.0, "dimensions_of_bonding": 3, "is_polar": false, "nearest_neighbours_Å": {"Mn–Mn": 2.52, "Mn–Ge": 2.6}, "neighbours": {"Mn": "2 Mn at 2.52 Å and 8 Ge at 2.60 Å", "Ge": "4 Mn at 2.60 Å and 3 Ge (1 at 2.64 and 2 at 2.99 Å)"}, "lowest_mixture_of_other_formulas": [{"formula": "Mn5Ge3", "space_group": "P6_3/mcm", "share_of_atoms": 0.533, "formation_energy_eV_per_atom": -0.193, "structure_is_from": "the Materials Project"}, {"formula": "Ge", "share_of_atoms": 0.467}], "energy_above_that_mixture_meV_per_atom": 172}, "structure": {"cell": {"a": 6.02, "c": 5.033}, "sites": [["Mn", "4a", 0, 0, 0.25], ["Ge", "8h", 0.1551, 0.6551, 0]], "relaxed_in": "r²SCAN", "before_relaxation": {"source": "a calculated one from the Materials Project", "space_group": "I4/mcm", "cell": {"a": 5.995, "c": 5.001}, "sites": [["Mn", "4a", 0, 0, 0.25], ["Ge", "8h", 0.1586, 0.6586, 0]]}}, "notes_on_the_results": {"notes": ["Another structure of this formula, one built by analogy with a form of ReGe₂, in space group C2/m, lies 31 meV per atom above the crystal.", "In its magnetic order, a distortion shifts atoms by up to 0.02 Å, which is averaged out in the structure that is given."]}, "run_times": {"relaxation_and_ground_state": ["The learned potential PET-OMat, first guess at the structure, which DFT may not use (6 atoms): 8 s on 4 vCPUs (Intel Xeon).", "r²SCAN single point, 14 runs: from 5 s (6 atoms, 8×8×8 k-mesh, light settings) to 3.9 min (12 atoms, 256 k-points, spin-polarised, light settings) on 4 vCPUs, summing to 11 min.", "r²SCAN single point, 4 runs (spin-polarised, light settings): from 6 s to 28 s (both of those: 12 atoms, 256 k-points) on 16 vCPUs, summing to 67 s.", "r²SCAN single point, 2 runs (12 atoms, 256 k-points, spin-polarised, light settings): 4 to 7 s each on one H100 GPU.", "r²SCAN relaxation, 3 runs (spin-polarised): from 73 s (12 atoms, 256 k-points, 6 steps) to 4.6 min (12 atoms, 256 k-points, 9 steps) on 4 vCPUs, summing to 7.2 min.", "r²SCAN single point with band energies (12 atoms, 500 k-points, bands at 200 k-points, spin-polarised): 26 s on 16 vCPUs (AMD EPYC).", "Together these used 99 vCPU-minutes and 11 s of an H100."]}}